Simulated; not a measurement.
{"formula": "RbYO2", "space_group": "R-3m", "property": "point defect", "of": {"defect": "interstitial O"}, "method": {"name": "r²SCAN supercell at one k-point, searched from several starting structures in PBEsol, relaxed in VASP, given its energies by single points in our DFT code, corrected for its size, and set against HSE06's band edges", "program": "VASP 6.6.1 for the supercells' structures, with our DFT code for their energies, our DFT code for the band edges and the permittivity, and pydefect 0.10.1 for the correction", "known_error": "This sort of defect wasn't checked systematically, but donors' levels deeper than 0.1 eV were 0.4 eV from measured ones on average, and anion vacancies' 0.6 eV; formation energies were 0.5 eV off for Schottky and Frenkel pairs, nearly all in halides, and a like calculation of neutral oxygen vacancies was 0.8 eV off. All those tests but the oxygen vacancies' had VASP's energies for the supercells, and not our DFT code's. The cells weren't relaxed again in our DFT code, which would usually change the energies only slightly. A capture's relaxation and emission peak are more sensitive to that."}, "notes": ["Charges from +2 to −2 were calculated, in a supercell of 48 atoms whose images lie 9.7 Å apart. There, at one mean-value k-point, away from Γ, VASP relaxed 17 defect structures with PBEsol, and then, with r²SCAN, the best at each charge that the defect held. A relaxation stops, often at its first step in the second functional, once it is predicted to gain under 4 meV more in the first or 8 meV in the second, and that gain is counted. One that runs out of steps may have up to 50 meV left. The size correction (after Kumagai and Oba) uses a static permittivity of 9.9 to 16.1 by axis.", "The remaining notes are on the crystal's structure and ground state.", "The gap in r²SCAN is typically 20 to 30% too narrow, by our tests."], "caution": "Some of these results are doubtful; see the notes after them.", "structure": {"cell": {"a": 3.482, "c": 19.517}, "sites": [["Rb", "3a", 0, 0, 0], ["Y", "3b", 0, 0, 0.5], ["O", "6c", 0, 0, 0.2253]], "relaxed_in": "r²SCAN", "starting_structure": "a calculated one from the Materials Project"}, "values": {"host_band_gap_eV": 5.16, "stable_charges": [1, 0, -2], "further_charges_may_be_stable": true, "transition_levels": [{"charges": "+1/0", "above_valence_band_eV": 0.94, "below_conduction_band_eV": 4.22}, {"charges": "0/-2", "above_valence_band_eV": 3.17, "below_conduction_band_eV": 1.99}], "formation_energy_with_fermi_level_at_valence_band_top_eV": {"+2": 1.37, "+1": 1.07, "0": 2.01, "-1": 5.23, "-2": 8.36}, "formation_energy_with_fermi_level_in_mid_gap_eV": 2.01, "growth_for_these_energies": {"favours_the_defect": "most", "chemical_potentials_from_elements_at_0_K_eV": {"O": -1.1}, "in_equilibrium_with": ["O₂ gas at 1000 K and 1 bar"]}, "opposite_growth": {"chemical_potentials_from_elements_at_0_K_eV": {"O": -4.28}, "in_equilibrium_with": ["elemental Rb", "solid Y₂O₃ from the Materials Project"], "adds_to_formation_energy_eV": 3.18}, "unpaired_electrons": {"+1": 1, "0": 0, "-2": 0}, "capture_of_a_carrier": {"charge_before": -2, "captures": "hole", "zero_phonon_line_eV": 3.13, "relaxation_energy_eV": 1.34, "mean_phonon_energy_meV": 38, "huang_rhys_factor": 35.1, "classical_barrier_to_nonradiative_capture_eV": 0.6, "emission_peak_if_radiative_eV": 1.79, "emission_width_at_300_K_eV": 0.67}}, "ground_state": {"method": "r²SCAN", "program": "our DFT code", "energy_above_hull_meV_per_atom": 0, "magnetic_order": "none"}, "notes_on_the_results": {"notes": ["Aligned by the mean electrostatic potential, HSE06's valence-band top lies 0.74 eV below r²SCAN's, and its conduction-band bottom 0.28 eV above r²SCAN's, whose gap is 4.14 eV with the supercell's settings. Unless it is said below, a deep level stays put while those edges move, so its depth changes by that edge's shift.", "The formation energies and levels are from single points in our DFT code with r²SCAN, at the same k-point, on the structures that VASP relaxed: the perfect cell's and the defect's at charges of +2, +1, 0, −1 and −2. The elements' energies are our DFT code's too, as the chemical potentials are. The structures, the spins, the orbitals that decide which states count and the relaxation that follows a capture are VASP's. So are r²SCAN's own gap and band edges above, and the energy by which the perfect crystal traps a carrier, which therefore compares only roughly with the energies here.", "The level (0/−2) takes more than one electron at once, but there the charge −1 lies 0.05 eV higher, so near that a negative U isn't shown.", "At a charge of −2, it has 1 Y at 2.03 Å and 3 Rb at 2.41 Å. At a charge of 0, it has 1 O at 1.49 Å, and one O atom has moved 0.8 Å away from it. At a charge of +1, with one unpaired electron and 57% of the atoms' spin on two O, it has 1 O at 1.42 Å.", "From its element at 0 K, whatever else that would form, it costs 1.10 eV less.", "At a charge of −2 the defect can capture a hole from the valence-band top, which frees 3.13 eV. The atoms then move, by 5.1 amu^½ Å in mass-weighted distance, and give 1.34 eV to phonons, so the emission peaks at 1.79 eV. Of that relaxation, 0.49 eV is the correction for the cell's size, mostly for the ions' polarisation beyond it. The motion and its forces are only those within the cell. By the forces that set off that motion, the phonons' mean energy is 38 meV, and so the Huang–Rhys factor is 35. That makes the band 0.53 eV wide at half its height in the cold, and 0.67 eV at 300 K. The two states' parabolas cross 0.60 eV up, which is the classical barrier to capture without light. Any error in HSE06's gap passes into these energies. This capture is at the level (−1/−2), 3.13 eV above the valence-band top and 2.03 eV below the conduction-band bottom. That isn't among the levels above, since the state at a charge of −1 misses being stable by 0.05 eV where it comes nearest. In that state, with one unpaired electron and 85% of the atoms' spin on two O, it has 1 Y at 2.13 Å, 1 O at 2.14 Å and 3 Rb at 2.45 to 2.59 Å. Stiff modes rule the phonons' mean energy, so the Huang–Rhys factor is a lower bound. The hole is taken from its band's edge, though by this method it first traps itself in this crystal, by 0.51 eV, which would lower the zero-phonon line by as much. In our tests in GaN, this method's emission peaks were 0.15 to 0.9 eV too low.", "O₂ is taken as no richer than at 1000 K and 1 bar, and all else is at 0 K. With the Fermi level less than 0.98 eV below the conduction-band bottom its energy is below zero, so it would form until it had pushed the Fermi level back.", "At a charge of +2, where it isn't stable, the last carriers may be the band's own, which only so small a cell holds near the defect. Each charge's spin was chosen at a k-point that splits degenerate levels, and in PBEsol unless another came close there, so a higher one may be the true one. Only its likeliest places were calculated, so a lower one may have been missed. Only the nearest neighbours are listed, so longer bonds may be left out. HSE06 often makes so wide a gap too narrow, by a few tenths of an eV or, in the widest, by over 2 eV, so levels may lie further from one edge or both than is given, and one just inside the true gap may be missed. The edges' error also passes into the formation energies of charged states, and of those with a shallow or localised carrier.", "Another form of this crystal is 2 meV per atom lower, so this one may be unstable to a distortion that this supercell can't hold."]}, "run_times": {"this_property": ["Our DFT code, r²SCAN single point (4 atoms, 196 k-points): 5 s on 4 vCPUs (AMD EPYC).", "Our DFT code, HSE06 single point with band energies (4 atoms, 81 k-points, bands at 2 k-points): 13 s on 16 vCPUs (AMD EPYC).", "Our DFT code, r²SCAN single point with band energies (4 atoms, 432 k-points, bands at 4 k-points): 6 s on 4 vCPUs (AMD EPYC).", "Our DFT code, r²SCAN DFPT Γ-point phonons, permittivity and Born charges with their ground state (4 atoms, 196 k-points, further k-points of its own for the field's response): 11 s on 4 vCPUs (AMD EPYC 9R45).", "pydefect, finite-size charge corrections, 18 runs: 2 s each on 4 vCPUs (Intel Xeon), summing to 36 s.", "Our DFT code, r²SCAN single point, 6 runs (1 k-point): from 11 s (48 atoms) to 26 s (49 atoms, spin-polarised, charged cell) on 4 vCPUs (Intel Xeon), summing to 1.9 min.", "Its runs, timed or not, include those on the perfect crystal, and any on an element, but not those behind its hull of competing phases."]}}